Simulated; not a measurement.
{"formula": "Sr2Mg6Al", "space_group": "C2/m", "property": "plasma frequency and Fermi velocity", "method": {"name": "r²SCAN", "program": "The DFT code and BoltzTraP2 26.3.1", "known_error": "In our tests on 28 metals, its plasma frequencies missed the measured ones by 13% in the median and were mostly too high, most of all in the magnets Fe and FeSn, at 1.7 and 2.6 times the measured."}, "notes": ["BoltzTraP2 interpolated the bands from 15191 irreducible k-points. The sums over the Fermi surface are at 300 K, without spin–orbit coupling. The plasma frequency is Drude's, unscreened. All electrons are taken to have one mean free path λ, which isn't calculated. Correlations that make electrons heavier are left out."], "values": {"plasma_frequency_eV": 3.82, "rms_fermi_velocity_1e5_m_per_s": 5.81, "resistivity_times_mean_free_path_1e-16_ohm_m2": 20.9, "lowest_plasma_frequency_eV": 3.58, "highest_plasma_frequency_eV": 3.96, "resistivity_times_mean_free_path_along_best_axis_1e-16_ohm_m2": 19.5, "resistivity_times_mean_free_path_along_worst_axis_1e-16_ohm_m2": 24.0}, "structure": {"cell": {"a": 10.529, "b": 6.647, "c": 7.203, "beta": 97.38}, "sites": [["Sr", "4i", 0.3397, 0, 0.1143], ["Mg", "4i", 0.1346, 0, 0.6871], ["Mg", "8j", 0.1128, 0.2649, 0.355], ["Al", "2a", 0, 0, 0]], "relaxed_in": "r²SCAN", "starting_structure": "a calculated one from the Alexandria database"}, "ground_state": {"method": "r²SCAN", "program": "dft", "energy_above_hull_meV_per_atom": 65, "magnetic_order": "none"}, "notes_on_the_results": {"notes": ["The plasma frequency is 3.96 eV along b, 3.90 at 21° from [101] and 3.58 along [10−1], with a root mean square of 3.82. On their own k-mesh, these sums have 0.46 states per eV and atom at the Fermi level.", "The resistivity times λ is 19.5 × 10⁻¹⁶ Ω m² along b, 19.7 at 25° from [101] and 24.0 at 3° from [10−1], with a harmonic mean of 20.9."]}, "run_times": {"this_property": ["r²SCAN single point with band energies, 17 runs (9 atoms, 192 k-points): from 9 s (bands at 105 k-points) to 60 s (bands at 2,532 k-points) on 16 vCPUs, summing to 8.4 min.", "BoltzTraP2, band interpolation and Boltzmann transport, 4 runs (9 atoms, 7 bands): from 4 s (105 irreducible k-points) to 18 s (1,738 irreducible k-points) on 4 vCPUs (AMD EPYC), summing to 37 s.", "BoltzTraP2, band interpolation and Boltzmann transport, 2 runs (9 atoms, 7 bands): 62 s (4,891 irreducible k-points) and 13 min (15,191 irreducible k-points) on 32 vCPUs.", "Together these used 9.9 vCPU-hours."]}}